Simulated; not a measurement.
{"formula": "LiZrIrPb", "space_group": "F-43m", "property": "band gap", "method": {"name": "HSE06, without phonons or spin–orbit coupling, but for the values that name the coupling", "program": "dft", "known_error": "In our tests on nine compounds of Pd, Pt or Ir without moments, none an oxide, fluoride or chloride, HSE06 missed the measured gap by 0.3 eV on average, either way."}, "notes": ["In our tests on eight semiconductors of Ru or Ir, HSE06's gaps were 0.3 eV wider than measured on average, and r²SCAN's were the nearer in six.", "The change that spin–orbit coupling makes to the gap is from HSE06 made self-consistent with it."], "values": {"band_gap_eV": 2.0, "gap_type": "indirect", "valence_top_at": "L", "conduction_bottom_at": "X", "least_direct_gap_eV": 2.37, "least_direct_gap_at": "Γ", "band_gap_with_spin_orbit_eV": 1.82, "least_direct_gap_with_spin_orbit_eV": 2.28}, "structure": {"cell": {"a": 6.544}, "sites": [["Li", "4a", 0, 0, 0], ["Zr", "4c", 0.25, 0.25, 0.25], ["Ir", "4b", 0.5, 0.5, 0.5], ["Pb", "4d", 0.75, 0.75, 0.75]], "relaxed_in": "r²SCAN", "starting_structure": "a calculated one from the Open Quantum Materials Database"}, "ground_state": {"method": "r²SCAN", "program": "dft", "energy_above_hull_meV_per_atom": 42, "band_gap_eV": 1.65, "band_gap_with_spin_orbit_eV": 1.51, "magnetic_order": "none"}, "run_times": {"this_property": ["HSE06 single point with band energies, 2 runs (4 atoms): 8 s (5×5×5 k-mesh, bands at 5 k-points) and 9 s (4×4×4 k-mesh, bands at 1 k-point) on 16 vCPUs (Intel Xeon).", "HSE06+SOC single point with band energies (4 atoms, 4×4×4 k-mesh, bands at 1 k-point): 26 s on 16 vCPUs (Intel Xeon).", "Together these used 11 vCPU-minutes."]}}